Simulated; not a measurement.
{"material": "amorphous Ag₂₃Sb₂₃Se₂₇Te₂₇", "nominal_atomic_percent": {"Ag": 23.0, "Sb": 23.0, "Se": 27.0, "Te": 27.0}, "how_its_cells_were_made": "The learned potential PET-MAD-S 1.6 cooled 6 melts of about 100 atoms (starting temperature 900 to 1200 K) at 7.4 to 9.3 K/ps, under 1 GPa and with its pressure corrected to DFT's, to 45% of their starting temperature, and then to 300 K in a few ps. VASP, in r²SCAN+rVV10 without spin, then relaxed each glass's atoms and volume at 0 K. The melts were cooled under a load, which was chosen to bring six trial glasses near their measured densities. So fast a quench leaves more disorder than a real glass has, and the composition may really crystallise or unmix.", "cell": "Number 6 of 6. One cell's values scatter about the glass's.", "atoms_in_the_cell": {"Ag": 23, "Sb": 23, "Se": 27, "Te": 27}, "structure": {"method": "A learned potential's quench, last relaxed in r²SCAN+rVV10 by our DFT code.", "cubic_cell_side_angstrom": 14.2, "positions_angstrom": {"Ag": [[4.66, 11.13, 11.8], [12.65, 1.7, 2.78], [1.71, 10.45, 0.07], [7.01, 8.56, 0.66], [12.96, 10.08, 14.18], [11.06, 12.24, 13.23], [1.03, 5.78, 13.12], [1.86, 10.89, 7.2], [9.33, 9.73, 13.14], [0.63, 9.69, 11.66], [6.26, 10.52, 3.03], [13.74, 12.4, 12.33], [5.65, 1.02, 12.11], [4.44, 5.15, 13.26], [7.91, 9.66, 8.29], [13.14, 7.57, 12.55], [13.18, 9.61, 9.28], [12.03, 3.55, 5.24], [0.69, 5.5, 7.94], [5.32, 7.96, 4.4], [2.76, 8.35, 5.75], [11.2, 4.1, 1.94], [2.62, 3.69, 9.33]], "Sb": [[2.79, 4.05, 2.68], [5.64, 11.1, 7.37], [7.79, 1.82, 8.89], [11.54, 6.51, 6.92], [2.72, 0.28, 4.08], [3.03, 0.05, 14.16], [6.94, 7.13, 10.51], [8.24, 4.96, 5.49], [9.9, 6.35, 10.41], [4.95, 5.35, 7.54], [8.45, 4.6, 13.66], [9.07, 0.12, 5.93], [7.74, 2.4, 2.52], [3.22, 8.0, 2.41], [8.91, 0.76, 12.37], [12.31, 7.54, 3.06], [4.02, 0.26, 8.97], [9.54, 12.85, 2.15], [12.6, 3.15, 10.73], [12.05, 11.34, 5.78], [10.32, 12.66, 9.24], [0.73, 10.37, 3.39], [0.08, 1.1, 6.99]], "Se": [[11.3, 0.13, 11.5], [6.63, 6.52, 13.08], [4.32, 1.91, 2.77], [14.0, 8.41, 4.91], [5.22, 2.41, 9.98], [10.32, 7.42, 4.86], [0.78, 2.03, 4.09], [0.52, 12.08, 5.35], [2.11, 12.41, 12.57], [10.48, 0.83, 8.16], [9.43, 8.83, 1.52], [6.16, 3.49, 6.18], [3.73, 11.06, 9.05], [2.48, 3.88, 0.11], [12.25, 10.27, 11.67], [8.78, 5.13, 1.96], [2.87, 5.58, 11.02], [12.6, 10.9, 2.4], [3.11, 8.94, 12.01], [5.28, 13.11, 13.51], [9.3, 11.63, 6.87], [9.69, 4.8, 7.68], [8.9, 3.1, 10.84], [2.44, 12.84, 2.08], [9.56, 2.67, 4.81], [13.25, 3.38, 7.59], [12.83, 12.03, 8.18]], "Te": [[4.61, 9.89, 0.87], [10.1, 1.54, 1.17], [2.64, 5.62, 5.91], [11.53, 13.88, 4.59], [5.15, 5.96, 2.35], [10.54, 8.55, 8.72], [0.66, 7.93, 0.68], [13.29, 5.87, 10.27], [6.71, 7.45, 6.71], [7.13, 13.71, 3.29], [2.75, 2.06, 7.16], [13.08, 13.46, 0.73], [4.21, 10.58, 4.96], [10.44, 7.21, 13.06], [7.28, 9.86, 11.02], [1.07, 2.12, 11.18], [8.33, 12.21, 13.8], [5.63, 13.88, 6.71], [8.91, 10.3, 3.57], [13.37, 4.94, 3.3], [12.64, 4.1, 13.51], [14.05, 1.83, 0.29], [6.26, 2.83, 14.17], [0.34, 14.1, 9.67], [1.05, 8.32, 8.18], [3.53, 7.77, 9.83], [7.47, 13.51, 10.21]]}}, "density": {"method": "The volume that VASP's r²SCAN+rVV10 gave after the learned potential's quench.", "known_error": "It was about 4% under the measured density in 32 chalcogenide glasses and films.", "g_per_cm3": 6.3}, "thermal_conductivity": {"method": "Calculated by the harmonic theory of Allen and Feldman, in r²SCAN+rVV10 without spin, by our plane-wave PAW DFT code. That relaxed the cell's atoms again at its volume, to 0.003 eV/Å, and found its force constants by perturbation theory, at 420 eV and Γ. They were interpolated to 4×4×4 wavevectors. The long-ranged forces of the Born charges are left out in this cell, where the filled and empty levels at that k-point, which may be a defect's, lie within 0.5 eV, and the levels there are smeared by 0.05 eV. A mode's diffusivity sums its couplings to the others by the heat flux, and we gave that sum's delta function a Gaussian's standard deviation of 0.29 meV, which is four spacings of the lower half of the modes. The modes have Bose–Einstein statistics, and the structure is frozen at every temperature. Anharmonicity, the long free paths of sound waves, any electrons' heat and a film's interfaces are left out.", "known_error": "It usually reads low, and it failed its check on changes. For about 35 chalcogenide glasses and films at room temperature, it gave a median of about 0.75 of the measured value, and 0.6 to 1.15 for eight in ten. Most bulk selenides read about 0.7, as did Ge₂Sb₂Te₅, the best-measured film, while one laboratory's films and two Te-rich glasses mostly read high. It followed the changes among bulk Ge–Ga–Se glasses, but among like tellurides it did worse than assuming none. Other temperatures are unchecked, and many such glasses soften or crystallise below 600 K.", "at_300_k_w_per_m_k": 0.177, "along_x_y_and_z_at_300_k_w_per_m_k": [0.169, 0.179, 0.183], "by_temperature_w_per_m_k": {"100 K": 0.164, "150 K": 0.172, "200 K": 0.175, "250 K": 0.176, "300 K": 0.177, "400 K": 0.178, "500 K": 0.178, "600 K": 0.179}}, "run_times": ["r²SCAN+rVV10 relaxation, perturbation theory and Allen–Feldman sums in our DFT code (100 atoms): 3,695 s on 16 vCPUs (AMD EPYC)."]}